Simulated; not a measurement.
{"formula": "ZrO2", "space_group": "P2_1/c", "property": "point defect", "of": {"defect": "interstitial Cu"}, "method": {"name": "DD-RSH-CAM supercell at one k-point, with the atoms relaxed from where r²SCAN left them after a search in PBEsol, and corrected for its size, with r²SCAN's changes of energy in a larger supercell of 144 atoms", "program": "VASP 6.6.1, with our DFT code for the band gap and the permittivities, and pydefect 0.10.1 for the correction", "known_error": "Only four levels of V to Ni in semiconductors were checked, which were 0.5 eV from measured ones on average and up to 1.2; those tests had no larger supercell and no relaxation in the hybrid. This method failed a later check on impurities of many sorts, though it would have passed without the cases in Ge. It missed 6 of 24 measured levels, and we allowed at most a fifth. With each missed one put at a band edge, it was off by 19% of the gap on average, and a guess of mid-gap by 28%. That leaves out 82 more, which it hadn't settled or hadn't been run for. Of the 17 in hosts other than Ge it missed 3, and was off by 14%, against that guess's 25%."}, "notes": ["Charges from +3 to −1 were calculated, in a supercell of 72 atoms whose images lie 9.6 Å apart. There, at one mean-value k-point, away from Γ, VASP relaxed 25 defect structures with PBEsol, and then, with r²SCAN, the best at each charge that the defect held. A relaxation stops, often at its first step in the second functional, once it is predicted to gain under 4 meV more in the first or 8 meV in the second, and that gain is counted. One that runs out of steps may have up to 50 meV left. The size correction (after Kumagai and Oba) uses a static permittivity of 17 to 23 by axis.", "Where Cu has a partly filled d or f shell, its levels are less sure, since its starting structures and spins come from semilocal functionals, and a hybrid too can misplace such a shell.", "No charge more positive than +3 was calculated, though it may reach one, so a level may be missing. Each charge's spin was chosen at a k-point that splits degenerate levels, and in PBEsol unless another came close there, so a higher one may be the true one. Only its likeliest places were calculated, so a lower one may have been missed. Only the nearest neighbours are listed, so longer bonds may be left out.", "The remaining notes are on the crystal's structure and ground state.", "The gap in r²SCAN is typically 20 to 30% too narrow, by our tests."], "values": {"host_band_gap_eV": 6.27, "stable_charges": [3, 2, 1, -1], "further_charges_may_be_stable": true, "transition_levels": [{"charges": "+3/+2", "above_valence_band_eV": 0.69, "below_conduction_band_eV": 5.59}, {"charges": "+2/+1", "above_valence_band_eV": 3.85, "below_conduction_band_eV": 2.42}, {"charges": "+1/-1", "above_valence_band_eV": 5.37, "below_conduction_band_eV": 0.91}], "capture_of_a_carrier": {"charge_before": 1, "captures": "hole", "zero_phonon_line_eV": 3.85, "relaxation_energy_eV": 1.99, "mean_phonon_energy_meV": 46, "huang_rhys_factor": null, "classical_barrier_to_nonradiative_capture_eV": 0.44, "emission_peak_if_radiative_eV": 1.86, "emission_width_at_300_K_eV": 0.85}}, "structure": {"cell": {"a": 5.154, "b": 5.225, "c": 5.332, "beta": 99.41}, "sites": [["Zr", "4e", 0.2239, 0.0422, 0.2903], ["O", "4e", 0.0503, 0.7427, 0.5222], ["O", "4e", 0.4313, 0.1674, 0.6551]], "relaxed_in": "r²SCAN", "starting_structure": "a measured one from the Crystallography Open Database"}, "ground_state": {"method": "r²SCAN", "program": "our DFT code", "energy_above_hull_meV_per_atom": 0, "magnetic_order": "none"}, "notes_on_the_results": {"notes": ["VASP then relaxed the perfect cell and five of the defect's structures in DD-RSH-CAM, on the same lattice. The perfect cell's atoms moved by up to 0.05 Å, which gained 0.12 eV, and the defect's structures were given the same moves beforehand. The valence-band top is the perfect cell's highest level, moved by r²SCAN's step from its k-point to the true top. The gap of 6.27 eV is DD-RSH-CAM's by our DFT code on r²SCAN's structure, plus the 0.11 eV by which relaxing widened it at the cell's k-point. DD-RSH-CAM's share of exact exchange falls from 100% at short range to 21% at long range, which is the inverse of the crystal's electronic permittivity, and is half way between at 0.3 Å. Where a band edge is made of d levels whose shell isn't full, DD-RSH-CAM's gap can be far too wide: by 1 to 3 eV in the monoxides from MnO to NiO (Liu et al., 2020, J. Phys.: Condens. Matter 32, 015502). In our tests it is 0.7 eV too wide in TiO₂, whose shell is empty, and in LiCoO₂, whose cobalt has no moment, it is 6.5 eV where HSE06 gives 4.2.", "With r²SCAN, VASP also relaxed the states that are stable or nearly so in a larger supercell, of 144 atoms whose images lie 12.5 Å apart, and corrected them likewise. That changed their energies by −0.03 eV at +3, −0.03 eV at +2, −0.02 eV at +1, −0.01 eV at 0 and +0.04 eV at −1. DD-RSH-CAM wasn't run in that cell, and its energies at those charges are given the same changes.", "As the Fermi level rises through the gap, the defect's charge goes from +3 to +2, then +1, then −1. (+3/+2) lies 0.69 eV above the valence-band top and 5.59 eV below the conduction-band bottom. (+2/+1) lies 3.85 eV above the valence-band top and 2.42 eV below the conduction-band bottom. (+1/−1) lies 5.37 eV above the valence-band top and 0.91 eV below the conduction-band bottom. It takes more than one electron at once, but there the charge 0 lies 0.10 eV higher, so near that a negative U isn't shown.", "Counting from the valence-band top, the study from r²SCAN's energies, in HSE06's gap of 5.2 eV, has (+3/+2) at 1.12 eV; (+2/+1) at 2.37 eV; (+1/−1) at 4.50 eV. That puts (+3/+2) 4.09 eV, (+2/+1) 2.84 eV and (+1/−1) 0.70 eV below HSE06's conduction-band bottom.", "At a charge of +1, it has 4 O at 1.92 to 2.34 Å. At a charge of +2, with one unpaired electron and 75% of the atoms' spin on one Cu, it has 4 O at 1.89 to 1.93 Å. At a charge of −1, it has 4 O at 1.96 to 2.37 Å. At a charge of +3, it has 4 O at 1.80 Å.", "The defect's own relaxation in DD-RSH-CAM gained 0.15 eV at +3, 0.06 eV at +2, 0.05 eV at +1, 0.02 eV at 0 and 0.04 eV at −1.", "At a charge of +1 the defect can capture a hole from the valence-band top, which frees 3.85 eV. The atoms then move, by 9.4 amu^½ Å in mass-weighted distance, and give 1.99 eV to phonons, so the emission peaks at 1.86 eV. Of that relaxation, 0.35 eV is the correction for the cell's size, mostly for the ions' polarisation beyond it. The motion and its forces are only those within the cell. By the forces that set off that motion, the phonons' mean energy is 46 meV, and so the Huang–Rhys factor is 43. That makes the band 0.72 eV wide at half its height in the cold, and 0.85 eV at 300 K. The two states' parabolas cross 0.44 eV up, which is the classical barrier to capture without light. Any error in DD-RSH-CAM's gap passes into these energies. Stiff modes rule the phonons' mean energy, and far softer ones the atoms' motion, so that Huang–Rhys factor can't be trusted. This isn't the light of a transition within Cu's own d or f shells, which wasn't calculated. This hybrid's light wasn't checked against measurement.", "The functionals r²SCAN, HSE06 and DD-RSH-CAM agree that this defect can turn positive (a donor level) or negative (an acceptor level), and that it is stable at a charge of +3, +2, +1 and −1. A level counts here however deep it is, and needn't dope the crystal. Further charges may be stable in each. Of the levels that can be compared, (+2/+1) differs most: r²SCAN, HSE06 and DD-RSH-CAM put it 45%, 47% and 61% of the way up their gaps, and differ by 16% of the gap. These results aren't independent: each hybrid starts from r²SCAN's structures and spins and tries no other charge, and r²SCAN takes HSE06's band edges.", "Across a series of dopants between the atoms in this crystal, r²SCAN, HSE06 and DD-RSH-CAM mostly agree on the trend of the levels that all three give as values. Among 5 dopants, 18 pairs of those levels have the same charges and lie at least 5% of the gap apart in some functional, and all three put 17 of these pairs in the same order. That leaves out any level that one of them doesn't settle, on which they may agree less. On whether a dopant can turn positive, negative, both or neither anywhere in the gap, they agree for 6 of the 6 whose stable charges all three give."]}, "run_times": {"this_property": ["Our DFT code, r²SCAN DFPT permittivity and Born charges with their ground state (12 atoms, 72 k-points, further k-points of its own for the field's response): 9 s on 16 vCPUs (Intel Xeon).", "Our DFT code, RPA@r²SCAN dielectric matrix at one q-point with its ground state (12 atoms, 4 k-points, 1,272 empty bands, 150 eV screening cutoff): 15 s on 16 vCPUs (AMD EPYC).", "Our DFT code, DD-RSH-CAM single point (12 atoms, 40 k-points): 30 s on 16 vCPUs (Intel Xeon).", "Our DFT code, DD-RSH-CAM's screened stand-in single point with band energies (12 atoms, 40 k-points, bands at 5 k-points): 45 s on 16 vCPUs (AMD EPYC).", "Our DFT code, r²SCAN single point (12 atoms, 72 k-points): 8 s on 4 vCPUs (AMD EPYC).", "Our DFT code, HSE06 single point with band energies (12 atoms, 40 k-points, bands at 5 k-points): 29 s on 16 vCPUs (AMD EPYC).", "Our DFT code, r²SCAN single point with band energies (12 atoms, 126 k-points, bands at 4 k-points): 7 s on 4 vCPUs (AMD EPYC).", "Our DFT code, r²SCAN DFPT Γ-point phonons, permittivity and Born charges with their ground state (12 atoms, 72 k-points, further k-points of its own for the field's response): 28 s on 16 vCPUs (Intel Xeon).", "pydefect, finite-size charge corrections, 36 runs: 2 to 3 s each on 4 vCPUs (AMD EPYC), summing to 88 s.", "Its runs, timed or not, include those on the perfect crystal, and the semilocal search for the defect's structures."]}}